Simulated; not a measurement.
{"series": "on bare Ir(111): a precursor of Mo dissociates at its bond to Cl", "what_changes": "the rest of the precursor", "about": "These values are gathered from the members' own records, and the series may have further members that aren't given here. A pair of members is compared in the methods that have both. The methods disagree on it if two put it in opposite orders, each by more than any stated margin, and it's otherwise too close to tell if one is within that margin. Signs are counted likewise. A percentage is null where the mean size is within the margin. Agreement between methods doesn't show that they're right.", "quantities": [{"quantity": "the barrier from the lowest earlier minimum on the surface to the saddle, in eV", "methods_and_checks": ["Plane-wave PAW DFT on slabs in the DFT code, with no zero-point terms. A learned potential proposed the structures, r²SCAN+rVV10 converged them, and any other method is a single point on those. This sort of step missed our check against measurements. Against 10 barriers from the gas to the dissociation of H₂, CH₄ and NH₃ on elemental metals, derived from experiments, r²SCAN+rVV10 was off by 0.34 eV on average (55% of their mean size), and too low in 9. Of 24 differences over 0.3 eV between those cases, r²SCAN+rVV10 had the right sign in 24, and was off by 0.26 eV (35%) on average. Most of the references are for a rigid face, where ours relaxes. That of H₂ on Ru is on the way in from the gas, where ours is a later saddle. No precursor was checked. RPBE has no dispersion term, so can put a state that dispersion binds, as it does a large adsorbed molecule, far too high. The methods' agreement is therefore also counted without it."], "members": [{"member": "MoCl₅", "r²SCAN+rVV10": 0.12, "rev-vdW-DF2": 0.15, "RPBE": 0.15}, {"member": "MoOCl₄", "note": "Its own record lists a doubt. Its path starts with one bond already parted, for which no saddle was located.", "r²SCAN+rVV10": 0.02, "rev-vdW-DF2": 0.04, "RPBE": 0.0}, {"member": "MoO₂Cl₂", "note": "Its own record lists a doubt. Its path starts with one bond already parted, for which no saddle was located.", "r²SCAN+rVV10": 0.04, "rev-vdW-DF2": 0.04, "RPBE": 0.01}], "agreement": {"margin": 0.03, "all methods but RPBE": {"on_each_member's_sign": {"agree": 2, "disagree": 0, "too_close_to_tell": 1}, "on_each_pair's_order": {"agree": 2, "disagree": 0, "too_close_to_tell": 1}}, "all methods": {"on_each_member's_sign": {"agree": 1, "disagree": 0, "too_close_to_tell": 2}, "on_each_pair's_order": {"agree": 2, "disagree": 0, "too_close_to_tell": 1}}, "rev-vdW-DF2 against r²SCAN+rVV10": {"on_each_member's_sign": {"agree": 2, "disagree": 0, "too_close_to_tell": 1}, "on_each_pair's_order": {"agree": 2, "disagree": 0, "too_close_to_tell": 1}, "mean_difference": 0.0167, "mean_absolute_difference_as_percent_of_the_mean_size": 27.8, "mean_absolute_difference_in_changes_between_members_as_percent_of_their_mean_size": 30.0}, "RPBE against r²SCAN+rVV10": {"on_each_member's_sign": {"agree": 1, "disagree": 0, "too_close_to_tell": 2}, "on_each_pair's_order": {"agree": 2, "disagree": 0, "too_close_to_tell": 1}, "mean_difference": -0.00667, "mean_absolute_difference_as_percent_of_the_mean_size": 44.4, "mean_absolute_difference_in_changes_between_members_as_percent_of_their_mean_size": 60.0}}}, {"quantity": "the largest rise on the whole way from the reactants to the products, any desorption included, in eV", "methods_and_checks": ["Plane-wave PAW DFT on slabs in the DFT code, with no zero-point terms. A learned potential proposed the structures, r²SCAN+rVV10 converged them, and any other method is a single point on those. This sort of step missed our check against measurements. Against 10 barriers from the gas to the dissociation of H₂, CH₄ and NH₃ on elemental metals, derived from experiments, r²SCAN+rVV10 was off by 0.34 eV on average (55% of their mean size), and too low in 9. Of 24 differences over 0.3 eV between those cases, r²SCAN+rVV10 had the right sign in 24, and was off by 0.26 eV (35%) on average. Most of the references are for a rigid face, where ours relaxes. That of H₂ on Ru is on the way in from the gas, where ours is a later saddle. No precursor was checked. RPBE has no dispersion term, so can put a state that dispersion binds, as it does a large adsorbed molecule, far too high. The methods' agreement is therefore also counted without it."], "members": [{"member": "MoCl₅", "r²SCAN+rVV10": 0.12, "rev-vdW-DF2": 0.15, "RPBE": 0.15}, {"member": "MoOCl₄", "note": "Its own record lists a doubt. Its path starts with one bond already parted, for which no saddle was located.", "r²SCAN+rVV10": 0.02, "rev-vdW-DF2": 0.04, "RPBE": 0.0}, {"member": "MoO₂Cl₂", "note": "Its own record lists a doubt. Its path starts with one bond already parted, for which no saddle was located.", "r²SCAN+rVV10": 0.04, "rev-vdW-DF2": 0.04, "RPBE": 0.01}], "agreement": {"margin": 0.03, "all methods but RPBE": {"on_each_member's_sign": {"agree": 2, "disagree": 0, "too_close_to_tell": 1}, "on_each_pair's_order": {"agree": 2, "disagree": 0, "too_close_to_tell": 1}}, "all methods": {"on_each_member's_sign": {"agree": 1, "disagree": 0, "too_close_to_tell": 2}, "on_each_pair's_order": {"agree": 2, "disagree": 0, "too_close_to_tell": 1}}, "rev-vdW-DF2 against r²SCAN+rVV10": {"on_each_member's_sign": {"agree": 2, "disagree": 0, "too_close_to_tell": 1}, "on_each_pair's_order": {"agree": 2, "disagree": 0, "too_close_to_tell": 1}, "mean_difference": 0.0167, "mean_absolute_difference_as_percent_of_the_mean_size": 27.8, "mean_absolute_difference_in_changes_between_members_as_percent_of_their_mean_size": 30.0}, "RPBE against r²SCAN+rVV10": {"on_each_member's_sign": {"agree": 1, "disagree": 0, "too_close_to_tell": 2}, "on_each_pair's_order": {"agree": 2, "disagree": 0, "too_close_to_tell": 1}, "mean_difference": -0.00667, "mean_absolute_difference_as_percent_of_the_mean_size": 44.4, "mean_absolute_difference_in_changes_between_members_as_percent_of_their_mean_size": 60.0}}}, {"quantity": "the saddle's energy from the gas, in eV", "methods_and_checks": ["Plane-wave PAW DFT on slabs in the DFT code, with no zero-point terms. A learned potential proposed the structures, r²SCAN+rVV10 converged them, and any other method is a single point on those. This sort of step missed our check against measurements. Against 10 barriers from the gas to the dissociation of H₂, CH₄ and NH₃ on elemental metals, derived from experiments, r²SCAN+rVV10 was off by 0.34 eV on average (55% of their mean size), and too low in 9. Of 24 differences over 0.3 eV between those cases, r²SCAN+rVV10 had the right sign in 24, and was off by 0.26 eV (35%) on average. Most of the references are for a rigid face, where ours relaxes. That of H₂ on Ru is on the way in from the gas, where ours is a later saddle. No precursor was checked. RPBE has no dispersion term, so can put a state that dispersion binds, as it does a large adsorbed molecule, far too high. The methods' agreement is therefore also counted without it."], "members": [{"member": "MoCl₅", "r²SCAN+rVV10": -4.04, "rev-vdW-DF2": -3.32, "RPBE": -1.11}, {"member": "MoOCl₄", "note": "Its own record lists a doubt. Its path starts with one bond already parted, for which no saddle was located.", "r²SCAN+rVV10": -3.41, "rev-vdW-DF2": -2.73, "RPBE": -0.67}, {"member": "MoO₂Cl₂", "note": "Its own record lists a doubt. Its path starts with one bond already parted, for which no saddle was located.", "r²SCAN+rVV10": -2.44, "rev-vdW-DF2": -1.86, "RPBE": -0.25}], "agreement": {"margin": 0.03, "all methods but RPBE": {"on_each_member's_sign": {"agree": 3, "disagree": 0}, "on_each_pair's_order": {"agree": 3, "disagree": 0}}, "all methods": {"on_each_member's_sign": {"agree": 3, "disagree": 0}, "on_each_pair's_order": {"agree": 3, "disagree": 0}}, "rev-vdW-DF2 against r²SCAN+rVV10": {"on_each_member's_sign": {"agree": 3, "disagree": 0}, "on_each_pair's_order": {"agree": 3, "disagree": 0}, "mean_difference": 0.66, "mean_absolute_difference_as_percent_of_the_mean_size": 20.0, "mean_absolute_difference_in_changes_between_members_as_percent_of_their_mean_size": 8.8}, "RPBE against r²SCAN+rVV10": {"on_each_member's_sign": {"agree": 3, "disagree": 0}, "on_each_pair's_order": {"agree": 3, "disagree": 0}, "mean_difference": 2.62, "mean_absolute_difference_as_percent_of_the_mean_size": 79.5, "mean_absolute_difference_in_changes_between_members_as_percent_of_their_mean_size": 46.2}}}, {"quantity": "the reaction energy, in eV", "methods_and_checks": ["Plane-wave PAW DFT on slabs in the DFT code, with no zero-point terms. A learned potential proposed the structures, r²SCAN+rVV10 converged them, and any other method is a single point on those. This sort of step missed our check against measurements. Against 10 barriers from the gas to the dissociation of H₂, CH₄ and NH₃ on elemental metals, derived from experiments, r²SCAN+rVV10 was off by 0.34 eV on average (55% of their mean size), and too low in 9. Of 24 differences over 0.3 eV between those cases, r²SCAN+rVV10 had the right sign in 24, and was off by 0.26 eV (35%) on average. Most of the references are for a rigid face, where ours relaxes. That of H₂ on Ru is on the way in from the gas, where ours is a later saddle. No precursor was checked. RPBE has no dispersion term, so can put a state that dispersion binds, as it does a large adsorbed molecule, far too high. The methods' agreement is therefore also counted without it."], "members": [{"member": "MoCl₅", "r²SCAN+rVV10": -4.46, "rev-vdW-DF2": -3.65, "RPBE": -1.45}, {"member": "MoOCl₄", "note": "Its own record lists a doubt.", "r²SCAN+rVV10": -3.83, "rev-vdW-DF2": -3.07, "RPBE": -0.97}, {"member": "MoO₂Cl₂", "note": "Its own record lists a doubt.", "r²SCAN+rVV10": -2.7, "rev-vdW-DF2": -2.07, "RPBE": -0.38}], "agreement": {"margin": 0.03, "all methods but RPBE": {"on_each_member's_sign": {"agree": 3, "disagree": 0}, "on_each_pair's_order": {"agree": 3, "disagree": 0}}, "all methods": {"on_each_member's_sign": {"agree": 3, "disagree": 0}, "on_each_pair's_order": {"agree": 3, "disagree": 0}}, "rev-vdW-DF2 against r²SCAN+rVV10": {"on_each_member's_sign": {"agree": 3, "disagree": 0}, "on_each_pair's_order": {"agree": 3, "disagree": 0}, "mean_difference": 0.733, "mean_absolute_difference_as_percent_of_the_mean_size": 20.0, "mean_absolute_difference_in_changes_between_members_as_percent_of_their_mean_size": 10.2}, "RPBE against r²SCAN+rVV10": {"on_each_member's_sign": {"agree": 3, "disagree": 0}, "on_each_pair's_order": {"agree": 3, "disagree": 0}, "mean_difference": 2.73, "mean_absolute_difference_as_percent_of_the_mean_size": 74.5, "mean_absolute_difference_in_changes_between_members_as_percent_of_their_mean_size": 39.2}}}]}